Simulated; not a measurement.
{"formula": "AlTa4Se8", "space_group": "F-43m", "property": "optical response and colour of a metal", "method": {"name": "r²SCAN", "program": "dft", "known_error": "In our tests on 21 metals, its reflectance near 633 nm missed the measured one by 4 percentage points in the median, but by 19 to 28 in copper, TiN and AuAl₂, and in an earlier test by 38 in VN."}, "notes": ["The spectrum is that of independent particles, without local fields or spin–orbit coupling. The free electrons' damping isn't calculated, but taken as 0.1 eV. The transitions between bands are smeared by 0.1 eV, and their lifetimes, which would smooth peaks and dips, are left out.", "A reflectance is a flat surface's at normal incidence, and the colour is that of its mirror reflection in daylight. They and ε are means over polarisations. The film is free-standing and has that mean ε, and the sunlight is AM1.5G. The sphere is far smaller than the wavelength, and a value for a range is a mean over photon energy. The dip is the lowest clear local minimum from 390 to 750 nm, and its place is only rough.", "The lowest plasmon is taken as the first energy at which ε₁ rises through zero with an ε₂ under 2, or under 5 if that zero is sharp. The strongest peak of energy loss can lie far higher. Over 8 eV ε₁ often grazes zero, so the plasmon can be many eV wide, and another zero could have counted. Its energy hasn't been tested against measurement."], "values": {"unscreened_plasma_energy_of_free_electrons_eV": 1.29, "lowest_plasmon_eV": 20.61, "interband_onset_eV": null, "reflectance_percent": {"450 nm": 28, "550 nm": 33, "633 nm": 34, "650 nm": 36}, "permittivity_at_633_nm": {"ε1": 11, "ε2": 7.6}, "dip_in_reflectance": {"wavelength_nm": 450, "reflectance_percent": 28}, "interband_ε2": {"0.5 eV": 3.3, "0.75 eV": 0.48, "1 eV": 10, "1.25 eV": 3.3, "1.5 eV": 0.73, "2 eV": 7.1, "3 eV": 5.4, "5 eV": 8.8}, "colour_CIELAB": {"L*": 64, "a*": -1, "b*": 6, "C*": 6}, "sunlight_absorbed_by_an_opaque_piece_percent": 69, "daylight_through_a_10_nm_film_percent": 47, "absorption_of_a_small_sphere_in_water_um2_per_um3": {"400 to 700 nm": 7.9, "700 to 1350 nm": 3.0}, "mean_interband_ε2_from_800_to_2500_nm": 3.7}, "structure": {"cell": {"a": 10.437}, "sites": [["Al", "4a", 0, 0, 0], ["Ta", "16e", 0.3979, 0.3979, 0.3979], ["Se", "16e", 0.1338, 0.1338, 0.1338], ["Se", "16e", 0.6352, 0.6352, 0.6352]], "relaxed_in": "r²SCAN", "starting_structure": "a calculated one, made by putting other elements into a structure from the Materials Project or the Crystallography Open Database and relaxing it with the learned potential PET-OMat"}, "ground_state": {"method": "r²SCAN", "program": "dft", "energy_above_hull_meV_per_atom": 0, "magnetic_order": "none"}, "notes_on_the_results": {"notes": ["The mean ε₁ first rises through zero at 0.51 eV, but with an ε₂ of 4.4 that is too damped to count as a plasmon. With such a loss a zero counts only if its width is under a fifth of its energy, and this one's width is 0.16 eV, which depends on the assumed damping. The lowest zero that is sharp, or has little loss, is the plasmon at 20.61 eV.", "Up to 8 eV, the mean ε₂ of the transitions between bands has 5 peaks, of which the lowest in energy and the most prominent are 14 at 1.1 eV, 7.1 at 2.4 eV, 9.5 at 3.6 eV and 15 at 6.2 eV. It is already over 1 at 0.3 eV, the lowest energy that is looked at, so no onset is given. But it falls under 1 higher up. Counting only energies below 5 eV, it stays there longest from 1.33 eV, and that stretch ends at 1.54 eV. A clear window, in which it stays under 1 just above the plasmon, is looked for only where the plasmon lies under 5 eV.", "Between 0.5 and 5 eV, a small sphere of it in water absorbs with its most prominent peak at 1.20 eV, where its cross-section for each volume is 11 μm² per μm³ and ε is 2.5 + 6.3i. By 5 eV that cross-section has risen further, to 26. The sphere's plasmon needs ε₁ near −3.5 and a small ε₂.", "The remaining notes are on the crystal's structure and ground state.", "The ground state's Fermi level lies about 0.3 eV above a gap of about 0.4 eV, with 1 electron between them for every 13 atoms."]}, "run_times": {"this_property": ["r²SCAN single point with independent-particle optics (13 atoms, 6×6×6 k-mesh, 193 bands, k·p interpolation between the k-points): 35 s on 4 vCPUs (AMD EPYC)."]}}